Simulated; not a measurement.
{"fragment": "Ta(NH3)Cl", "formula": "TaH3NCl", "face": "ε-TaN(10-11)", "about": "Part of a network of reactions for the thermal atomic layer deposition of TaN on itself. The slab was cut from the crystal at rev-vdW-DF2's lattice (a = 5.210, c = 2.913 Å), and is 9.2 Å thick, with its lowest 58% of atoms held and N outermost. In rev-vdW-DF2 it had the lowest surface energy of 12 endings with the film's own formula, of 4 low-index faces that aren't polar, each in its smallest cell. In rev-vdW-DF2's tests of this slab with Cl, CO and an adatom, a finer k-mesh than the energies' moved an energy of adsorption by up to 0.02 eV (0.7%), a wider cell (where the site was the same) by 0.006 eV (0.3%), and more held layers by 0.03 eV (1.1%), where the percentages are of those energies' mean size. Vibrations are taken on a rigid slab, so by the reduced mass the stretch of a bond to one of its N, other than H's, can be a quarter or more too low. The film is taken to be this form of the crystal, though it may grow in another, or be amorphous.", "method": "Plane-wave PAW DFT. rev-vdW-DF2 made the structures and vibrations, from starts that learned potentials proposed, and r²SCAN+rVV10, optB88-vdW and RPBE are single points on those structures. optB88-vdW is close kin to rev-vdW-DF2, so their agreement shows little, and RPBE has no dispersion, so it binds large fragments too weakly. A star marks what is adsorbed. Each fragment is alone in its cell on a clean face, where a film that grows is crowded and rough. Energies are electronic, with no zero-point energy unless they say so. The slab is Ta48N48, with its lowest 56 atoms held, in a cell of 1.12 nm² by 25 Å, with a dipole correction. Its k-mesh is 2×2 shifted for structures and 3×3 shifted for energies, which are extrapolated from a Gaussian smearing of 0.2 eV. Each energy had a search for lower electronic states. rev-vdW-DF2's also tested for a magnet, and the other methods have spin only where it found one. Free molecules and solids were relaxed in rev-vdW-DF2 too, in cells and meshes of their own, and each method has one cutoff for them and the slab. Atoms count as bonded within 1.22 times the sum of their covalent radii plus 0.1 Å, and hollows of different stacking aren't told apart. Wavenumbers are with the slab held still, so by the reduced mass the stretch of a bond to one of its atoms is too low, by up to about half where that atom is much the lighter.", "search": "The learned potential PET-MAD relaxed 112 starts, which were made by docking it at random sites. It then tried 64 changes to the lowest. Another learned potential relaxed 144 more starts. DFT relaxed 5 of the proposed structures.", "known_errors": ["Against 9 binding energies of H, O and small molecules on Ru, Rh and Ir, derived from measurements, the mean absolute error was 0.33 eV (29% of the mean size) in rev-vdW-DF2, 0.49 (43%) in r²SCAN+rVV10, 0.33 (29%) in optB88-vdW and 0.29 (25%) in RPBE. In rev-vdW-DF2, all of them were too strong. RPBE's error is mostly that of NH₃ and two alkanes, which it binds too weakly or not at all. In rev-vdW-DF2, 7 differences between them of over 0.2 eV (0.61 on average) were 25% off, and 100% had the right sign. So rev-vdW-DF2 missed our pass mark (0.2 eV and 25%, with differences under 50% off and 85% right in sign). Trends between faces are barely tested. No measured case had a halogen, a precursor or a large ligand, or was on Mo or a compound.", "In all 26 whole reactions that were checked against tabulated enthalpies (of metal halides, carbonyls and RuO₄), all four methods put the way from the gaseous precursor to the film too far uphill, by a mean 1.6 to 1.9 eV a molecule (47% to 57% of the mean size). Their spread doesn't show this error, and how it's shared among the steps is unknown.", "A random 75 early fragments were searched again, about three times as hard and from another seed. In rev-vdW-DF2 that found a state over 0.1 eV lower (3% of a mean formation energy) in 6 of them, by at most 0.8 eV. The larger ones among them had had about 50 to 65 starts on PET-MAD, where later ones have 112."], "first_starts_that_became_something_else_on_PET-MAD": {"Ta(NH3)* + Cl*": 9, "Ta(NH2)Cl* + H*": 1, "TaH(NH2)Cl*": 1}, "formation_energy_eV": {"reaction": "Ta(solid) + HCl(g) + NH3(g) → Ta(NH3)Cl* + 0.5 H2(g)", "rev-vdW-DF2": -2.68, "r²SCAN+rVV10": -2.9, "optB88-vdW": -2.82, "RPBE": -1.93, "range": "0.97 eV, 38% of their mean size (0.22 eV without RPBE)", "signs": "agree"}, "in_rev-vdW-DF2": {"bonded": "Ta to 2 N and 4 Ta", "bonds_to_the_slab_Å": {"Ta1–N(s)": [2.03, 2.06], "Ta1–Ta(s)": [2.84, 2.89, 3.15, 3.38]}, "own_bonds_Å": {"Ta1–Cl2": 2.35, "Ta1–N3": 2.3, "N3–H4": 1.02, "N3–H5": 1.03, "N3–H6": 1.03}, "bader_charge_e": 0.86, "bader_charges_e": {"Ta1": 1.44, "Cl2": -0.65, "N3": -1.09, "H4": 0.4, "H5": 0.38, "H6": 0.39}, "work_function_eV": {"clean": 4.28, "with_it": 3.71}, "d_band_centre_of_the_bonded_atoms_when_clean_eV": 0.95, "largest_move_of_a_slab_atom_Å": 0.18, "wavenumbers_cm-1": "47 52 85 106 112 145 161 176 331 355 551 611 1181 1582 1595 3312 3417 3431", "poses_and_their_eV_above_it_on_the_structures_mesh": [["Ta to 2 N and 4 Ta", 0.0], ["Ta to 2 N and 4 Ta; Cl to 1 Ta", 0.17]], "structure_Å": "Ta1 0.00 0.00 1.02; Cl2 0.06 1.55 2.79; N3 0.34 -1.58 2.66; H4 1.33 -1.85 2.62; H5 -0.22 -2.43 2.51; H6 0.14 -1.22 3.60; Ta(s) -1.68 0.19 -1.27; Ta(s) 0.26 2.78 -0.89; Ta(s) 0.32 -2.49 -0.89; N(s) 0.38 0.72 -0.87; Ta(s) 2.47 0.08 -0.48; N(s) -1.18 -1.40 0.16"}, "doubts": ["Some of these results are doubtful; see the notes after them."], "notes_on_the_results": {"doubts": ["In DFT 1 of its 5 starts didn't stay whole, and the lowest of those became TaCl* + NH3*, so this minimum may be a high and short-lived one, whose energy is no guide to how strongly the face binds it."]}, "run_times": ["a search for a fragment's poses with the learned potential PET-MAD (102 atoms): 578 s on 16 vCPUs (Intel Xeon).", "relaxations with a learned potential, and not DFT (102 atoms): 22 s on one shared H100.", "rev-vdW-DF2 relaxation of a slab, 6 runs (96 to 102 atoms): 72 to 1,138 s each on 16 vCPUs (AMD EPYC, Intel Xeon).", "rev-vdW-DF2 single point on a slab, with a search for lower electronic states, 3 runs (96 to 102 atoms): 51 to 1,111 s each on 16 vCPUs (Intel Xeon).", "r²SCAN+rVV10 single point on a slab, with a search for lower electronic states, 2 runs (96 to 102 atoms): 514 to 522 s each on 16 vCPUs (Intel Xeon).", "optB88-vdW single point on a slab, with a search for lower electronic states, 2 runs (96 to 102 atoms): 78 to 95 s each on 16 vCPUs (AMD EPYC).", "RPBE single point on a slab, with a search for lower electronic states, 2 runs (96 to 102 atoms): 79 to 153 s each on 16 vCPUs (AMD EPYC, Intel Xeon).", "rev-vdW-DF2 force constants of an adsorbate by finite differences in the DFT code (102 atoms): 894 s on 16 vCPUs (AMD EPYC)."]}